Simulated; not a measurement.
{"film": "amorphous In–Zn oxide (In:Zn = 2:1)", "defect": "one added H", "method": "Plane-wave PAW DFT in VASP 6.6.1, with the potentials In_d, Ga_d_GW, Zn, O and H, at 450 eV, in a periodic amorphous cell of about 72 metal atoms, made self-consistent at the one k-point (¼, ¼, ¼). Each run begins with a rough one in PBEsol, which in a charged cell gives a BRMIX warning, as it starts from neutral atoms. Every run is a single point at a structure that r²SCAN relaxed in our DFT code, in a cell that a learned potential had quenched. A defect's structure is a minimum from a search about one site. It needn't be the lowest there, nor its charge the stable one. The cell has one defect for about 100 O, and a uniform background cancels any charge. Its O are matched to the perfect film's by the least movement, which also names any vacant site, and a distance from the defect is from the nearest of that site and its H. r²SCAN and LAK are meta-GGAs, and HSE06 is a screened hybrid. A quadrupole coupling, as NMR sees it, is C_Q = eQV_zz/h, where V_zz is the largest principal value in size of the electric field gradient at the nucleus, with the atoms at rest and no spin. η is that tensor's asymmetry, from 0 to 1, and near 1 the sign of C_Q means little. Q is 2.85783 for ²H, −25.58 for ¹⁷O, 772 for ¹¹⁵In, 107 for ⁷¹Ga and 122 for ⁶⁷Zn, in mb (Pyykkö, Mol. Phys. 116, 1328, 2018), the last good to 8%. The cores are frozen, so their polarisation is left out. The atoms described are any H, any hydroxyl's O, the nearest metal to any H on metal and, where electrons are trapped, the nearby metal or pair of metals whose spheres gain most s electrons in r²SCAN. Beside an H, those must also match the metals that hold the electrons in our DFT code. If that leaves no O or no metal, the most changed one is added, which is that within 4 Å whose 1s level the defect moves most, up or down. In, Ga and Zn count as bonded to O within 2.65, 2.35 and 2.5 Å, and to H within 2.45, 2.2 and 2.25, and H to O within 1.3.", "film's_making": "The film is modelled by 8 cubic, periodic and stoichiometric cells of 168 atoms, with no surface and no hydrogen of their own. A learned potential cooled each from a melt, at 30 K/ps from 1,900 to 700 K, at no pressure. Most compositions were cooled more slowly, but those like this one then tend to crystallise. r²SCAN relaxed the cells to zero pressure, though a cube keeps a shear stress of about 1 GPa, and aged them: it put a vacancy (neutral, and +2) or a proton at each O, or a hydride beside each metal atom, relaxed, undid that and relaxed again, and kept any form that was over 0.04 eV lower with no O–O or metal–metal bond. A wider search can still find lower ones. A sputtered or ALD film isn't made so, and its structure may differ.", "known_errors": "Against PySCF's r²SCAN with all electrons in 11 small molecules, the gradients at In, Ga and Zn were on average 10 to 12% too small with the usual potentials, and 2 to 4% with semicore ones, which free the next s and p shells. With either they were about 4% too small at O, and 3% too large at H. In four cells of amorphous InGaZnO₄, semicore potentials raised In's by 10%, Ga's by 9% and Zn's by 4%. No value here is corrected for that. In five defects' cells with the usual potentials, a cutoff of 600 eV or four k-points moved an element's in r²SCAN by under 1% on average. No larger cell was tried, and no second code has repeated a film.", "lab_check": "Against seven measured couplings of Zn, Ga and O in crystalline oxides and hydroxides, r²SCAN's median miss was 20%, which misses our bar of 15%, LAK's 20% and HSE06's 18%. r²SCAN's were 20 to 26% too small at three Ga, 43% at the one Zn, and up to 17% too large at three O. With semicore potentials, which we tried afterwards, its median miss was 18%. We found none at In or H, or in a film.", "series": "Quadrupole couplings: added H atoms in amorphous In–Zn oxide (In:Zn = 2:1)", "cell": {"name": "cell 3, site 109", "atoms_with_no_defect": "In48 Zn24 O96", "side_Å": 13.03, "film's_density_g/cm³": 6.48}, "charge": "+1", "hydrogen_is": "a hydroxyl", "atoms_within_4_Å_of_the_defect_or_described_below,_by_their_numbers_in_this_cell,_xyz_in_Å": "H 168: 0.00 0.00 0.00; O 132: -0.46 -0.44 0.74; O 84: 1.26 -0.22 -1.71; O 160: 0.64 2.18 0.16; Zn 70: -0.60 0.13 -2.34; In 38: 1.37 -0.71 2.15; Zn 65: -1.26 2.41 -0.47; In 43: -2.24 -1.76 0.18; In 2: 2.47 1.38 -0.50; In 24: -1.66 0.71 2.25; O 162: 2.13 -1.99 0.67; O 164: -2.04 -1.21 -1.94; O 109: 0.22 0.93 3.11; O 148: -1.86 1.63 -2.12; O 141: 2.74 0.91 1.66; In 13: 1.67 -2.31 -1.93; O 153: -3.50 -0.03 0.24; O 102: -2.16 2.48 1.25; O 163: -2.29 -1.25 2.53; In 25: 1.41 2.54 2.20; O 146: -1.13 -3.36 0.85; O 79: 0.52 -2.57 2.99", "nuclei": [{"nucleus": "²H of atom 168", "is": "a hydroxyl's H", "neighbours_(and_how_many_O_each_metal_has)": "nearest O at 0.971 and 2.13 Å; its O has In at 2.25 Å (5 O), In at 2.29 Å (6 O), In at 2.32 Å (6 O)", "C_Q_MHz": {"r²SCAN": 0.279, "LAK": 0.279, "HSE06": 0.281}, "η": {"r²SCAN": 0.08, "LAK": 0.08, "HSE06": 0.08}}, {"nucleus": "¹⁷O of atom 132", "is": "a hydroxyl's O", "neighbours_(and_how_many_O_each_metal_has)": "In at 2.25 Å (5 O), In at 2.29 Å (6 O), In at 2.32 Å (6 O); H at 0.971 Å", "from_the_defect_Å": 0.97, "in_the_perfect_film": "In at 2.13 Å (5 O), In at 2.16 Å (6 O), In at 2.18 Å (6 O)", "moved_from_there_Å": 0.12, "in_the_perfect_film_in_r²SCAN": {"C_Q_MHz": 3.36, "η": 0.79}, "C_Q_MHz": {"r²SCAN": -5.82, "LAK": -6.11, "HSE06": -5.85}, "η": {"r²SCAN": 0.47, "LAK": 0.42, "HSE06": 0.49}}, {"nucleus": "¹¹⁵In of atom 24", "is": "the most changed metal within 4 Å", "neighbours": "O at 2.08, 2.08, 2.09, 2.21 and 2.25 Å; nearest metal In at 3.14 Å", "from_the_defect_Å": 2.89, "in_the_perfect_film": "O at 2.09, 2.10, 2.11, 2.13 and 2.24 Å; nearest metal In at 3.12 Å", "moved_from_there_Å": 0.1, "in_the_perfect_film_in_r²SCAN": {"C_Q_MHz": 199, "η": 0.55}, "C_Q_MHz": {"r²SCAN": 309, "LAK": 307, "HSE06": 325}, "η": {"r²SCAN": 0.27, "LAK": 0.28, "HSE06": 0.27}}], "other_atoms_within_4_Å": {"columns": "the atom (and its neighbours), its distance from the defect in Å, C_Q in MHz in the perfect film in r²SCAN, the same here in r²SCAN, LAK and HSE06, and η here in r²SCAN", "rows": ["O 84 (In2Zn2) 2.13 3.85 3.69 3.51 3.84 0.71", "O 160 (In3Zn) 2.27 2.16 2.13 1.98 2.18 0.52", "Zn 70 (4 O) 2.42 21.4 21.6 22.0 21.8 0.59", "In 38 (6 O) 2.64 -90 -166 -165 -177 0.84", "Zn 65 (4 O) 2.76 -13.8 -14.5 -14.7 -15.5 0.94", "In 43 (6 O) 2.85 -204 -276 -276 -291 0.23", "In 2 (6 O) 2.88 300 316 313 332 0.44", "O 162 (In2Zn, was In3Zn) 2.99 3.04 3.46 3.13 3.70 0.43", "O 164 (In2Zn2) 3.06 -0.76 -1.30 -1.26 -1.38 0.22", "O 109 (In4) 3.25 -1.69 -1.93 -1.75 -2.07 0.23", "O 148 (InZn2) 3.26 -1.99 -1.88 -1.80 -1.91 0.76", "O 141 (In4) 3.32 2.27 2.21 2.14 2.28 0.87", "In 13 (5 O, was 6 O) 3.44 -212 -196 -195 -209 0.24", "O 153 (In4) 3.51 -1.71 -2.03 -1.86 -2.15 0.50", "O 102 (In2Zn2) 3.52 1.45 1.42 1.43 1.47 0.11", "O 163 (In4) 3.63 -2.60 -2.70 -2.48 -2.86 0.79", "In 25 (5 O) 3.64 325 343 340 361 0.33", "O 146 (In4) 3.65 -2.46 -2.94 -2.68 -3.11 0.41", "O 79 (In4) 3.98 -2.69 -2.56 -2.37 -2.71 0.89"]}, "run_times": ["r²SCAN ground state, with core levels and field gradients, in VASP, 2 runs (168 to 169 atoms): 669 to 779 s each on 16 vCPUs (Intel Xeon).", "LAK ground state, with core levels and field gradients, in VASP (169 atoms): 617 s on 16 vCPUs (Intel Xeon).", "HSE06 ground state, with core levels and field gradients, in VASP (169 atoms): 4,139 s on 16 vCPUs (AMD EPYC)."]}